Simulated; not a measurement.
{"step": "Mo(PhEt)* → Mo* + PhEt*", "covered_by": "O*, 9 in the cell, or 8.0 a nm²", "abbreviations": {"PhEt": "ethylbenzene, C8H10"}, "face": "Mo(110)", "about": "Part of a network of reactions for the thermal atomic layer deposition of Mo on itself. The slab was cut from the crystal at rev-vdW-DF2's lattice (a = 3.149 Å), and is 6.7 Å thick, with its lowest 50% of atoms held. In rev-vdW-DF2's tests of this slab with Cl, CO and an adatom, a finer k-mesh than the energies' moved an energy of adsorption by up to 0.03 eV (1.5%), a wider cell (where the site was the same) by 0.02 eV (0.8%), and more held layers by 0.02 eV (0.9%), where the percentages are of those energies' mean size. ", "method": "Plane-wave PAW DFT in our DFT code. rev-vdW-DF2 made the structures and vibrations, from starts that learned potentials proposed, and r²SCAN+rVV10, optB88-vdW and RPBE are single points on those structures. optB88-vdW is close kin to rev-vdW-DF2, so their agreement shows little. RPBE has no dispersion, so it binds large fragments too weakly, to the slab and to each other. A star marks what is adsorbed. Energies are electronic, with no zero-point energy unless they say so. PET-MAD ran with D3 dispersion. The slab is Mo64, with its lowest 32 atoms held, in a cell of 1.12 nm² by 27.5 Å, with a dipole correction. Its k-mesh is 2×2 shifted for structures and 3×3 for energies, which are extrapolated from a Gaussian smearing of 0.2 eV. Each energy had a search for lower electronic states. rev-vdW-DF2's also tested for a magnet, and the other methods have spin only where it found one. In a bond or a structure the slab's atoms are marked (s) and the layer's (l), and z is from the slab's highest atom under the layer alone. Atoms count as bonded within 1.22 times the sum of their covalent radii plus 0.1 Å, and hollows of different stacking aren't told apart. Wavenumbers are with the slab held still, so by the reduced mass the stretch of a bond to one of its atoms is too low, by up to about half where that atom is much the lighter. The layer is held still too, so the stretch of a heavy atom's bond to one of its light atoms can be several times too low. The layer's copies are spectators, and whatever the equation names is added to them. Every structure has that same count, which stay whole on the slab but are arranged anew, and its energy is taken against the layer alone, as its own search arranged it, which needn't be the lowest way. What is added can squeeze the spectators into the rest of a small cell, which can cost more than on a wide face at this coverage. Only a metal atom that is added, bare or in a complex, may bond to spectators, and not if one of its ligands is their like. Any other bond to one counts as another species, and so as another step. Whether such a layer would form, or last at a process's temperature, isn't tested here. Each reactant and product is at its lowest found, in a cell of its own with the whole layer.", "the_layer_alone_in_rev-vdW-DF2": {"copies_by_their_bonds": {"O to 3 Mo": 9}}, "search": "The learned potential PET-MAD began 64 scans, tried tops in 64 further arrangements of the spectators, and refined the lowest. A further search put DFT's top on the clean face among the spectators. DFT tried only the lowest few paths, and a lower one may exist. Moves between sites, of the spectators too, are taken to be faster than the step.", "known_errors": ["Against 15 barriers of small molecules on Ru, Rh, Ir and NiAl, derived from measurements (three are those of functionals that match molecular beams, one of them RPBE), the mean absolute error was 0.41 eV (46% of the mean size) in rev-vdW-DF2, 0.50 (55%) in r²SCAN+rVV10, 0.35 (39%) in optB88-vdW and 0.16 (18%) in RPBE. On average rev-vdW-DF2 put the 7 from the gas 0.56 eV (77%) too low, the 5 splittings on the surface 0.29 eV (31%) too low and the 3 recombinations 0.28 eV (22%) too high. In rev-vdW-DF2, 29 differences between them of over 0.2 eV (0.87 on average) were 58% off, and 86% had the right sign. So rev-vdW-DF2 missed our pass mark (0.2 eV and 25%, with differences under 50% off and 85% right in sign). RPBE met it. Trends between faces are barely tested. No measured case had a halogen, a precursor or a large ligand, or was on Mo or a silicide.", "In all 26 whole reactions that were checked against tabulated enthalpies (of metal halides, carbonyls and RuO₄), all four methods put the way from the gaseous precursor to the film too far uphill, by a mean 1.6 to 1.9 eV a molecule (47% to 57% of the mean size). Their spread doesn't show this error, and how it's shared among the steps is unknown.", "That check is of clean faces. Among spectators only two values were checked, water's binding among O on Ru and CO's barrier to burning among O on Rh (with 0.44 of a layer, against the measured 0.5), and the mean absolute error was 0.18 eV (20% of the mean size) in rev-vdW-DF2, 0.33 (37%) in r²SCAN+rVV10, 0.18 (21%) in optB88-vdW and 0.27 (30%) in RPBE. These are too few for a pass.", "A lower arrangement may exist. A fragment that is no step's reactant has seldom had such a start.", "Of 161 random states and tops on covered faces, a search twice as long from another seed found one lower by over 0.1 eV for 29 (18%), by 1.12 eV at most, and only a higher one for 25. It found one for 1 of the 2 that had none.", "In 14 random cases with no spin in the narrower cells, VASP's r²SCAN+rVV10 gave the saddles' heights over their two ends within 0.008 eV of this program's on average (1.0% of their mean size), and 0.04 eV at worst."], "outcome": "On the lowest proposed path DFT couldn't converge this step's saddle, so the barrier is only an estimate, which may be too high or too low. The top is no stationary point: DFT relaxed it with its reacting coordinates held where PET-MAD's path was highest, and with springs on any other bond within the adsorbate that was about to part. Its distances from the slab were held too, as a first relaxation slid away from that point or was otherwise unsound. ", "top_above_the_reactants_eV": {"clean": {"rev-vdW-DF2": 0.45, "r²SCAN+rVV10": 0.51, "optB88-vdW": 0.38, "RPBE": 0.46}}, "top_above_the_products_eV": {"clean": {"rev-vdW-DF2": 0.44, "r²SCAN+rVV10": 0.49, "optB88-vdW": 0.43, "RPBE": 0.57}}, "reaction_energy_eV": {"covered": {"rev-vdW-DF2": 0.29, "r²SCAN+rVV10": 0.3, "optB88-vdW": 0.49, "RPBE": 1.16, "range": "0.87 eV, 155% of their mean size (0.20 eV without RPBE)", "signs": "agree"}, "clean": {"rev-vdW-DF2": 0.02, "r²SCAN+rVV10": 0.02, "optB88-vdW": -0.04, "RPBE": -0.11}}, "in_rev-vdW-DF2": {"apart": {"Mo(PhEt)*": "Mo to 4 Mo; Mo to a spectator's O", "Mo*": "Mo to 4 Mo; Mo to a spectator's O (×2)", "PhEt*": "C to 1 Mo (×4); C to 2 Mo (×2)"}, "at_the_top": {"bonds_to_the_slab_Å": {"Mo1–Mo(s)": [2.43, 2.46, 2.5, 2.61]}, "own_bonds_Å": {"C2–C6": 1.54, "C6–C9": 1.51, "C9–C10": 1.4, "C10–C12": 1.4, "C12–C14": 1.4, "C14–C16": 1.4, "C9–C18": 1.4, "C16–C18": 1.4}, "bader_charge_e": 0.33, "bader_charges_e": {"Mo1": 0.32, "C2": 0.03, "C6": 0.06, "C9": -0.02, "C10": -0.04, "C12": -0.02, "C14": -0.04, "C16": -0.04, "C18": -0.04}, "work_function_eV": {"the_layer_alone": 5.43, "with_it": 4.72}, "to_the_nearest_spectators_Å": ["Mo1–O(l) 2.20", "H11–O(l) 2.61", "C6–O(l) 3.36"]}}, "notes": ["Mo(PhEt)* is bound differently on the clean face (Mo to 4 Mo; C to 1 Mo (×3); C to 3 Mo; C to 2 Mo (×2)), so the two faces' values are of unlike states."], "doubts": ["Some of these results are doubtful; see the notes after them."], "notes_on_the_results": {"doubts": ["Mo(PhEt)* on the clean face has a ring that lies on the slab, and holds its Mo by only one carbon, so it's well on the way to splitting."]}, "run_times": ["a search for a fragment's layers with the learned potential PET-MAD (89 atoms): 1,288 s on 16 vCPUs (AMD EPYC).", "anneals by molecular dynamics, and relaxations with a learned potential, and not DFT (73 atoms): 126 s on one shared H100.", "relaxations with a learned potential, and not DFT (73 atoms): 1 s on one shared H100.", "rev-vdW-DF2 relaxation of a slab in our DFT code, 5 runs (73 atoms): 36 to 134 s each on 16 vCPUs (AMD EPYC, Intel Xeon).", "rev-vdW-DF2 single point on a slab in our DFT code, with a search for lower electronic states, 4 runs (73 to 92 atoms): 33 to 764 s each on 16 vCPUs (AMD EPYC, Intel Xeon).", "a search for a fragment's poses with the learned potential PET-MAD (83 atoms): 243 s on 16 vCPUs (AMD EPYC).", "a search for a step's saddles with the learned potential PET-MAD, 3 runs (83 to 92 atoms): 243 to 4,429 s each on 16 vCPUs (AMD EPYC).", "a search for a fragment's poses among spectators with the learned potential PET-MAD (92 atoms): 401 s on 16 vCPUs (Intel Xeon).", "rev-vdW-DF2 search for a saddle and its ends in our DFT code, with the learned potential PET-MAD choosing the steps (92 atoms): 1,374 s on 16 vCPUs (AMD EPYC).", "r²SCAN+rVV10 single point on a slab in our DFT code, with a search for lower electronic states, 2 runs (73 to 92 atoms): 161 to 551 s each on 16 vCPUs (AMD EPYC, Intel Xeon).", "optB88-vdW single point on a slab in our DFT code, with a search for lower electronic states, 2 runs (73 to 92 atoms): 59 to 154 s each on 16 vCPUs (AMD EPYC, Intel Xeon).", "RPBE single point on a slab in our DFT code, with a search for lower electronic states, 2 runs (73 to 92 atoms): 38 to 185 s each on 16 vCPUs (AMD EPYC, Intel Xeon).", "rev-vdW-DF2 relaxation of a held top in our DFT code, with the learned potential PET-MAD choosing the steps (92 atoms): 126 s on 16 vCPUs (AMD EPYC).", "rev-vdW-DF2 force constants of an adsorbate by finite differences in our DFT code, 4 runs (92 atoms): 412 to 1,388 s each on 16 vCPUs (AMD EPYC, Intel Xeon)."]}